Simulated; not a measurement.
{"formula": "C14H12Co3N2O12", "space_group": "P-1", "property": "band gap and magnetic moments under pressure", "method": {"name": "r²SCAN+rVV10, from cells of slightly less and more volume with the shape and atoms relaxed, at 0 K", "program": "dft", "known_error": "In our tests of r²SCAN on nine mostly stiff crystals without moments, the gap's dE/d ln V was on average 1.0 eV from the measured one and its dE/dP 7 meV per GPa, though a soft crystal's error per GPa can be many times that, and those tests say nothing of a magnet's slopes."}, "notes": ["The remaining notes are on the crystal's structure and ground state.", "Without a U, the gap in r²SCAN+rVV10 of a compound with moments on an open d shell can be several times too narrow.", "r²SCAN+rVV10 can choose the wrong magnetic order, or give one to a crystal that really has none."], "caution": "The crystal's structure or ground state is in some doubt; see the notes after the results.", "values": {"gap_slope_with_pressure_meV_per_GPa": -61.3, "gap_slope_with_log_volume_eV": 2.33, "least_direct_gap_slope_with_log_volume_eV": 1.46, "log_moment_slope_with_log_volume": 0.04, "hydrostatic_bulk_modulus_GPa": 37.9}, "structure": {"cell": {"a": 6.525, "b": 6.689, "c": 9.831, "alpha": 76.8, "beta": 72.05, "gamma": 77.14}, "sites": [["N", "2i", 0.2012, 0.6897, 0.643], ["H", "2i", 0.045, 0.3135, 0.4457], ["H", "2i", 0.2456, 0.6763, 0.9573], ["H", "2i", 0.2584, 0.1523, 0.1644], ["H", "2i", 0.3324, 0.3125, 0.0313], ["H", "2i", 0.2983, 0.2017, 0.5399], ["H", "2i", 0.4695, 0.6985, 0.7104], ["Co", "1a", 0, 0, 0], ["Co", "2i", 0.0381, 0.5267, 0.8409], ["C", "2i", 0.1199, 0.7169, 0.5293], ["C", "2i", 0.1382, 0.781, 0.2665], ["C", "2i", 0.2389, 0.7694, 0.3862], ["C", "2i", 0.3903, 0.1839, 0.7904], ["C", "2i", 0.4064, 0.7221, 0.6171], ["C", "2i", 0.4543, 0.7982, 0.3593], ["C", "2i", 0.4648, 0.2219, 0.5221], ["O", "2i", 0.0179, 0.649, 0.2857], ["O", "2i", 0.0893, 0.6873, 0.9762], ["O", "2i", 0.1782, 0.9232, 0.1569], ["O", "2i", 0.2791, 0.2989, 0.138], ["O", "2i", 0.2952, 0.0299, 0.8393], ["O", "2i", 0.3587, 0.342, 0.8497]], "relaxed_in": "r²SCAN+rVV10", "starting_structure": "a measured one from the Crystallography Open Database"}, "ground_state": {"method": "r²SCAN+rVV10", "program": "dft", "energy_above_hull_meV_per_atom": 161, "band_gap_eV": 1.39, "magnetic_order": "ferrimagnetic", "kind_of_order_is_decided_in_this_method": false}, "notes_on_the_results": {"notes": ["With 2% less and more volume (steps of 0.02 in ln V), and the shape and atoms relaxed, in the same magnetic order, the pressure changes by +0.81 and −0.71 GPa, which is a bulk modulus of 37.9 GPa. Each 1% of volume changes a by 0.47%, b by 0.38% and c by 0.18%, and the angles too.", "The r²SCAN+rVV10 gap changes by −46 meV when squeezed and by +47 meV when stretched, so dE/d ln V is 2.33 eV and dE/dP is −61.3 meV per GPa.", "The least direct gap changes by −30 meV when squeezed and by +28 meV when stretched, so its dE/d ln V is 1.46 eV and its dE/dP is −38.5 meV per GPa.", "The integral of the spin density's size, which is 0.21 μB per atom, changes by −0.09% when squeezed and by +0.09% when stretched, so d ln m/d ln V is 0.04. The net moment doesn't change.", "The remaining notes are on the crystal's structure and ground state.", "The magnetic order is undecided, since the lowest states are too close to rank with confidence."]}, "run_times": {"this_property": ["r²SCAN+rVV10 relaxation in a fixed cell, 9 runs (43 atoms, 120 k-points, spin-polarised): from 80 s (4 steps) to 4.0 min (7 steps) on 16 vCPUs (AMD EPYC), summing to 25 min.", "r²SCAN+rVV10 single point with band energies, 3 runs (43 atoms, 120 k-points, bands at 77 k-points, spin-polarised): 73 to 76 s each on 16 vCPUs (AMD EPYC), summing to 3.7 min.", "Together these used 7.8 vCPU-hours."]}}